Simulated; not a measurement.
{"formula": "K2SO4", "space_group": "Pnma", "property": "the elastic constants, and the bulk, shear and Young's moduli", "method": {"name": "small strains, starting from the crystal as relaxed in LAK", "program": "VASP 6.6.1", "run_in": "LAK", "as_run": ["VASP strained the relaxed crystal, in LAK."], "in_general": "The cell is strained slightly along each independent direction, its atoms are relaxed, and the elastic constants are read from the stresses, in the ground state's own method and magnetic order. The moduli are Hill's means for a dense polycrystal at 0 K. They say how a perfect crystal gives at first, and nothing of when it yields or breaks. Our DFT code, VASP or ABINIT gives the forces and stresses, and our own scripts fit the constants to them. Outside our DFT code they also relax the atoms, and they correct VASP's stress for its cutoff."}, "notes": ["VASP strained the relaxed crystal, in LAK."], "values": {"bulk_modulus_in_GPa": 42, "shear_modulus_in_GPa": 23, "Young's_modulus_in_GPa": 57}, "structure": {"cell": {"a": 7.397, "b": 5.699, "c": 9.96}, "sites": [["K", "4c", 0.0126, 0.25, 0.2028], ["K", "4c", 0.3282, 0.25, 0.9097], ["S", "4c", 0.2661, 0.25, 0.5794], ["O", "4c", 0.2009, 0.25, 0.4381], ["O", "4c", 0.4657, 0.25, 0.5837], ["O", "8d", 0.1955, 0.0374, 0.6478]], "relaxed_in": "LAK", "starting_structure": "a measured one from the Crystallography Open Database"}, "notes_on_the_results": {"notes": ["Elastic constants in GPa (atoms relaxed under strains of about 1%, x along a and y in the plane of a and b): C₁₁ = 76.8, C₁₂ = 27.4, C₁₃ = 26.1, C₂₂ = 69.4, C₂₃ = 25.3, C₃₃ = 73.9, C₄₄ = 17.4, C₅₅ = 25.0, C₆₆ = 24.6.", "A polycrystal, by Hill's mean: bulk modulus 41.9 GPa, shear modulus 22.6 GPa, Young's modulus 57.5 GPa, Poisson's ratio 0.27."]}, "run_times": {"this_calculation": ["The learned potential PET-OMat, finite-difference Hessian to precondition DFT's relaxation, 7 runs (28 atoms): 10 to 12 s each on 4 vCPUs (Intel Xeon), summing to 78 s.", "VASP, LAK relaxation in a fixed cell for the elastic constants, 7 runs (28 atoms, 54 k-points): from 9.6 min (3 steps) to 28 min (8 steps) on 16 vCPUs (AMD EPYC), summing to 2.6 h.", "Together these used 41 vCPU-hours."]}}